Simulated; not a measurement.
{"formula": "CeHf3O8", "space_group": "P1", "property": "elastic stiffness", "method": {"name": "r²SCAN, from the stresses under strains of about 1% with the atoms relaxed, at 0 K", "program": "dft", "known_error": "In our tests of r²SCAN on semiconductors and insulators without moments, the bulk modulus was typically 6% from the measured one (167 crystals), and the shear modulus 4%, mostly too high (57)."}, "notes": ["The constants are the independent ones, in Voigt's notation, with x along a and y in the plane of a and b.", "The first three moduli are a polycrystal's, as Hill's means of Reuss's and Voigt's bounds, and they give the sound speeds and the Debye temperature. The hydrostatic bulk modulus is a single crystal's, in the limit of zero pressure. The minimum conductivity is Cahill's estimate of what vibrations alone would carry in the same solid fully disordered, at high temperature, and isn't the crystal's.", "An elastically stable crystal can still have unstable vibrations.", "The values leave out spin–orbit coupling.", "The remaining notes are on the crystal's structure and ground state.", "The gap in r²SCAN is typically 20 to 30% too narrow, by our tests.", "With spin–orbit coupling a gap in r²SCAN is usually too narrow, so it needn't be nearer the real one than the gap without."], "values": {"bulk_modulus_GPa": 211, "shear_modulus_GPa": 96.6, "young_modulus_GPa": 251, "poisson_ratio": 0.3, "elastically_stable": true, "elastic_constants_GPa": {"C11": 388, "C12": 138, "C13": 144, "C22": 375, "C23": 116, "C33": 346, "C44": 73.8, "C55": 104, "C66": 82.3, "C14": 6.4, "C15": 21.0, "C16": 3.2, "C24": 9.6, "C25": 7.0, "C26": 11.3, "C34": -5.5, "C35": 5.1, "C36": -10.4, "C45": -6.5, "C46": -5.5, "C56": -5.8}, "density_g_per_cm3": 9.43, "hydrostatic_bulk_modulus_GPa": 209, "bulk_modulus_bounds_GPa": [209, 212], "shear_modulus_bounds_GPa": [93.7, 99.5], "universal_anisotropy_index": 0.32, "bulk_over_shear_modulus": 2.18, "young_moduli_along_x_y_z_GPa": [301, 309, 276], "linear_compressibilities_along_x_y_z_per_TPa": [1.37, 1.63, 1.77], "longitudinal_sound_speed_km_per_s": 6.0, "transverse_sound_speed_km_per_s": 3.2, "mean_sound_speed_km_per_s": 3.58, "debye_temperature_K": 468, "minimum_lattice_thermal_conductivity_W_per_m_K": 1.3}, "structure": {"cell": {"a": 5.154, "b": 5.175, "c": 5.311, "alpha": 91.42, "beta": 90.39, "gamma": 91.58}, "sites": [["Ce", "1a", 0, 0, 0], ["Hf", "1a", 0.0246, 0.5139, 0.4563], ["Hf", "1a", 0.4815, 0.5132, 0.9538], ["Hf", "1a", 0.4838, 0.0194, 0.513], ["O", "1a", 0.2192, 0.2694, 0.705], ["O", "1a", 0.244, 0.7559, 0.74], ["O", "1a", 0.2951, 0.7592, 0.2535], ["O", "1a", 0.2996, 0.2706, 0.2233], ["O", "1a", 0.6626, 0.1782, 0.8456], ["O", "1a", 0.7218, 0.6904, 0.6495], ["O", "1a", 0.8116, 0.6293, 0.1434], ["O", "1a", 0.8166, 0.1615, 0.365]], "relaxed_in": "r²SCAN", "starting_structure": "an ordered model of a disordered alloy, made by putting other elements into a structure from the Materials Project or the Crystallography Open Database and relaxing it with the learned potential PET-OMat"}, "ground_state": {"method": "r²SCAN", "program": "dft", "energy_above_hull_meV_per_atom": 56, "magnetic_order": "none"}, "run_times": {"this_property": ["r²SCAN relaxation in a fixed cell for the elastic constants, 13 runs (12 atoms, 128 k-points): from 35 s (3 steps) to 82 s (7 steps) on 16 vCPUs, summing to 13 min."]}}